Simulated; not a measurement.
{"formula": "Mg3CdTe4", "space_group": "P-43m", "property": "a dopant's or impurity's charge states, levels and formation energy", "of": {"defect": "Sc on Mg's site"}, "series": ["Guests on Mg's site in Mg3CdTe4 (P-43m)", "Sc on Mg's site in different crystals"], "results": {"r²SCAN+rVV10": {"method": {"name": "r²SCAN+rVV10 supercell at one k-point, searched from several starting structures in PBEsol, corrected for its size, and set against HSE06's band edges, with the energies of the states that are stable or nearly so from a larger supercell of 96 atoms", "program": "VASP 6.6.1 for the supercells and the alignment of the band edges, and our DFT code for the host's permittivities, gap in HSE06 and competing phases, with our own scripts for the search, the relaxations and the size correction", "known_error": "As it's run here, 16 levels of single donors were 0.12 eV from measured ones on average, or 39% of their mean depth. It gave no value for 4 more, which may be the harder ones. The tests of the method as it's run here weren't blind: the calculation, and our rules for which values count, were refined after results on those cases had been seen, though nothing was fitted to them. With earlier builds and no larger supercell, a blind test missed our pass mark on 20 donors, whose depths were 0.15 eV from measured ones on average (75% of the mean depth). Formation energies were checked only for 8 interstitial 3d metals in Si, and were 0.43 eV (16%) from measured ones on average, and mostly too low.", "formation_energies": "They are VASP's, all lowered by 0.04 eV, which is our DFT code's difference from it on single points at a charge of +1, each with its own elements. That is because VASP's PAW files here are lighter."}, "values": {"host_band_gap_in_HSE06_eV": 2.75, "stable_charges": [1, 0], "further_charges_may_be_stable": true, "transition_levels": [{"charges": "+1/0", "rests_on": "the carrier's orbital in the distorted cell without it, which avoids self-interaction", "above_valence_band_eV": 1.94, "below_conduction_band_eV": 0.82, "kind": "electron localised at the defect"}], "formation_energy_with_fermi_level_at_valence_band_top_eV": {"+1": -0.66, "0": 1.27, "-1": 4.99}, "formation_energy_with_fermi_level_in_mid_gap_eV": 0.71, "growth_for_these_energies": {"favours_the_defect": "most", "chemical_potentials_from_elements_at_0_K_eV": {"Sc": -2.06, "Mg": -1.02}, "in_equilibrium_with": ["elemental Cd", "solid CdTe from the Materials Project", "solid MgTe from the Materials Project", "solid Sc₂Te₃ from the Materials Project"]}, "unpaired_electrons": {"+1": 0, "0": 1}, "capture_of_a_carrier": {"charge_before": 0, "captures": "hole", "zero_phonon_line_eV": 1.94, "relaxation_energy_eV": 0.24, "mean_phonon_energy_meV": 22, "huang_rhys_factor": 10.9, "classical_barrier_to_nonradiative_capture_eV": 2.94, "emission_peak_if_radiative_eV": 1.69, "emission_width_at_300_K_eV": 0.27}}, "bader_charges": {"method": "Bader's partition of r²SCAN+rVV10's density in our DFT code, on VASP's structures and spins, in units of e. They are usually much smaller than formal charges.", "by_the_cell's_charge": {"+1": {"guest": 1.71, "atom_that_it_replaces": 1.6, "nearest_neighbours": [{"element": "Te", "count": 4, "mean_charge": -1.25, "in_the_perfect_crystal": -1.36}]}}}, "second_code": {"method": "Our DFT code repeated the stable states in r²SCAN+rVV10 as single points on VASP's structures and spins, with its own PAW files and its own energies of the elements. It then searched each for a lower electronic state, with the spin free and the atoms held. The structures, the band edges, any change in a larger supercell and any hydrogen-like estimate are taken from the first calculation, so those aren't checked. For a localised carrier only the closed shell at its structure was repeated, since its energy is taken from that.", "levels_above_valence_band": {"(+1/0)": {"VASP_eV": 1.94, "dft_eV": 1.92, "difference_as_percent_of_the_gap": -0.5}}, "formation_energy_from_the_elements_in_mid_gap": {"VASP_eV": -0.29, "dft_eV": -0.32, "difference_as_percent": -12.5}, "search_by_charge": {"+1": "It found no state more than 0.05 eV lower."}}}, "HSE06": {"method": {"name": "HSE06 supercell at one k-point, with the atoms relaxed from where r²SCAN+rVV10 left them after a search in PBEsol, and corrected for its size, with r²SCAN+rVV10's changes of energy in a larger supercell of 96 atoms", "program": "Our DFT code, after the semilocal runs in VASP 6.6.1, with our own scripts for the search, the relaxations and the size correction", "known_error": "As it's run here, 19 levels of single donors were 0.10 eV from measured ones on average, or 32% of their mean depth. It gave no value for 1 more, which may be the harder ones. The tests of the method as it's run here weren't blind: the calculation, and our rules for which values count, were refined after results on those cases had been seen, though nothing was fitted to them. With an earlier build of VASP, no larger supercell and the atoms held, a blind test missed our pass mark on 20 donors, whose depths were 0.13 eV from measured ones on average (59% of the mean depth)."}, "values": {"host_band_gap_eV": 2.75, "stable_charges": [1, 0], "further_charges_may_be_stable": true, "transition_levels": [{"charges": "+1/0", "above_valence_band_eV": 2.15, "below_conduction_band_eV": 0.61}], "capture_of_a_carrier": {"charge_before": 0, "captures": "hole", "zero_phonon_line_eV": 2.15, "relaxation_energy_eV": 0.26, "mean_phonon_energy_meV": 23, "huang_rhys_factor": 11.4, "classical_barrier_to_nonradiative_capture_eV": 3.46, "emission_peak_if_radiative_eV": 1.89, "emission_width_at_300_K_eV": 0.28}}}, "DD-RSH-CAM": {"method": {"name": "DD-RSH-CAM supercell at one k-point, with the atoms relaxed from where r²SCAN+rVV10 left them after a search in PBEsol, and corrected for its size, with r²SCAN+rVV10's changes of energy in a larger supercell of 96 atoms", "program": "Our DFT code, after the semilocal runs in VASP 6.6.1, with our own scripts for the search, the relaxations and the size correction", "known_error": "As it's run here, 20 levels of single donors were 0.15 eV from measured ones on average, or 50% of their mean depth, and mostly too deep. The tests of the method as it's run here weren't blind: the calculation, and our rules for which values count, were refined after results on those cases had been seen, though nothing was fitted to them. With an earlier build of VASP, no larger supercell and the atoms held, a blind test missed our pass mark on 17 donors, whose depths were 0.19 eV from measured ones on average (79% of the mean depth)."}, "values": {"host_band_gap_eV": 3.36, "stable_charges": [1, 0], "further_charges_may_be_stable": true, "transition_levels": [{"charges": "+1/0", "above_valence_band_eV": 2.44, "below_conduction_band_eV": 0.92}], "capture_of_a_carrier": {"charge_before": 0, "captures": "hole", "zero_phonon_line_eV": 2.44, "relaxation_energy_eV": 0.32, "mean_phonon_energy_meV": 22, "huang_rhys_factor": 14.7, "classical_barrier_to_nonradiative_capture_eV": 3.51, "emission_peak_if_radiative_eV": 2.12, "emission_width_at_300_K_eV": 0.31}}}}, "agreement": "The functionals r²SCAN+rVV10, HSE06 and DD-RSH-CAM agree that this defect can turn positive (a donor level), and that it is stable at a charge of +1 and 0. A level counts here however deep it is, and needn't dope the crystal. Further charges may be stable in each. The one level that can be compared is (+1/0): r²SCAN+rVV10, HSE06 and DD-RSH-CAM put it 71%, 78% and 73% of the way up their gaps, and differ by 7% of the gap. These results aren't independent: the hybrids start from r²SCAN+rVV10's structures and spins, or from each other's, and try no other charge, and r²SCAN+rVV10 takes HSE06's band edges.", "formation_energy_from_the_elements_in_mid_gap": {"about": "The guest comes from its element at 0 K, and any atom that it replaces returns to its own, so no compound limits their chemical potentials. The Fermi level is in the middle of HSE06's gap, and each method has its own lowest charge there. The elements have r²SCAN's structures and magnetic orders in each method, but for weak moments and moves worth under 0.05 eV, and any change that r²SCAN found in a larger supercell is added in each. Unless it's noted otherwise, the r²SCAN and rev-vdW-DF2 values are VASP's, shifted by our DFT code's difference from it on single points in r²SCAN. The HSE06 value comes from the same code and supercells as its levels, with no dispersion forces. The rev-vdW-DF2 value comes from single points in VASP on r²SCAN's structures and spins, at each charge within 0.5 eV of the lowest in r²SCAN. HSE06's and rev-vdW-DF2's formation energies haven't been checked against measurements. HSE06's value rests on elemental Sc, and a hybrid is poorly suited to a metal with partly filled d bands.", "r²SCAN+rVV10": {"program": "VASP, shifted towards our DFT code", "charge": 1, "energy_eV": -0.32}, "HSE06": {"program": "our DFT code", "charge": 1, "energy_eV": -0.37, "by_charge_with_fermi_level_at_valence_band_top_eV": {"+1": -1.75, "0": 0.4}}, "rev-vdW-DF2": {"program": "VASP, shifted towards our DFT code", "charge": 1, "energy_eV": -0.17}, "agreement": {"on_the_sign": "they agree", "spread_eV": 0.2, "spread_as_percent_of_the_mean_size": 70}}, "explaining_quantities": {"about": "These are for the first supercell, and the charges that came out stable, except those whose energy is only an estimate. Each functional relaxes from the last one's structure, and stops once it's predicted to gain under 8 meV more (16 in r²SCAN, after its first step), so distances may be a few hundredths of an Å off its own minimum, or still the last one's. One k-point can split bonds that should be equal, by as much as 6% for a soft centre in a narrow gap, and so a splitting of that size doesn't show a real distortion. A guest's move off its site may be false too. Orbitals are Kohn–Sham ones at the supercell's one k-point, which misses the band edges, and count from that functional's own valence-band top with no correction for the cell's charge, so they aren't transition levels. The nearest atoms needn't all be bonded.", "host_band_edges_on_r²SCAN+rVV10's_structure_with_the_mean_potentials_aligned": {"r²SCAN+rVV10": {"valence_band_top_eV": 0.0, "conduction_band_bottom_eV": 2.4}, "HSE06": {"valence_band_top_eV": -0.29, "conduction_band_bottom_eV": 2.46}}, "host_static_permittivity_in_r²SCAN_principal_values": [7.9, 7.9, 7.9], "r²SCAN+rVV10": {"moments_and_shares": "within VASP's atomic spheres", "nearest_atoms_of_the_replaced_atom_Å": {"Te": [2.79, 2.78, 2.79, 2.79]}, "by_charge": {"+1": {"no_atom_moved_in_this_functional": true, "nearest_atoms_Å": {"Te": [2.78, 2.78, 2.78, 2.78]}, "guest_off_its_site_Å": 0.01, "largest_move_of_a_host_atom_Å": 0.08, "the_cell's_moment_μB": 0, "highest_filled_orbital": {"eV": -0.35, "percent_on_the_guest": 0}, "lowest_empty_orbital": {"eV": 2.13, "percent_on_the_guest": 84}}, "0": {"nearest_atoms_Å": {"Te": [2.87, 2.87, 2.87, 2.87]}, "guest_off_its_site_Å": 0.0, "largest_move_of_a_host_atom_Å": 0.09, "percent_of_the_trapped_carrier_on_the_guest": 90}}}, "HSE06": {"moments_and_shares": "Hirshfeld's and Voronoi's, in our DFT code", "nearest_atoms_of_the_replaced_atom_Å": {"Te": [2.79, 2.78, 2.79, 2.79]}, "by_charge": {"+1": {"nearest_atoms_Å": {"Te": [2.8, 2.8, 2.81, 2.81]}, "guest_off_its_site_Å": 0.01, "largest_move_of_a_host_atom_Å": 0.09, "the_cell's_moment_μB": 0, "highest_filled_orbital": {"eV": -0.37, "percent_on_the_guest": 0}, "lowest_empty_orbital": {"eV": 2.72, "percent_on_the_guest": 67}}, "0": {"no_atom_moved_in_this_functional": true, "nearest_atoms_Å": {"Te": [2.87, 2.87, 2.87, 2.87]}, "guest_off_its_site_Å": 0.0, "largest_move_of_a_host_atom_Å": 0.09, "the_cell's_moment_μB": 1, "moment_on_the_guest_μB": 0.79, "highest_filled_orbital": {"eV": 2.06, "percent_on_the_guest": 75}, "lowest_empty_orbital": {"eV": 3.52, "percent_on_the_guest": 14}}}}, "DD-RSH-CAM": {"moments_and_shares": "Hirshfeld's and Voronoi's, in our DFT code", "nearest_atoms_of_the_replaced_atom_Å": {"Te": [2.78, 2.78, 2.78, 2.78]}, "by_charge": {"+1": {"nearest_atoms_Å": {"Te": [2.81, 2.81, 2.81, 2.81]}, "guest_off_its_site_Å": 0.01, "largest_move_of_a_host_atom_Å": 0.09, "the_cell's_moment_μB": 0, "highest_filled_orbital": {"eV": -0.38, "percent_on_the_guest": 0}, "lowest_empty_orbital": {"eV": 3.5, "percent_on_the_guest": 60}}, "0": {"nearest_atoms_Å": {"Te": [2.9, 2.9, 2.9, 2.9]}, "guest_off_its_site_Å": 0.0, "largest_move_of_a_host_atom_Å": 0.12, "the_cell's_moment_μB": 1, "moment_on_the_guest_μB": 0.83, "highest_filled_orbital": {"eV": 1.7, "percent_on_the_guest": 78}, "lowest_empty_orbital": {"eV": 4.19, "percent_on_the_guest": 9}}}}}, "structure": {"host": {"relaxed_in": "r²SCAN+rVV10", "relaxed_by": "our DFT code", "cell": {"a": 6.458}, "sites": [["Mg", "3c", 0, 0.5, 0.5], ["Cd", "1a", 0, 0, 0], ["Te", "4e", 0.2529, 0.2529, 0.2529]], "starting_structure": "an ordered model of a disordered alloy, made by putting other elements into a structure from the Materials Project or the Crystallography Open Database and relaxing it with the learned potential PET-OMat"}, "defect_in_r²SCAN+rVV10": {"supercell_vectors_Å": [[6.458, -6.458, 6.458], [6.458, -6.458, -6.458], [6.458, 12.917, 0.0]], "the_16_nearest_atoms_from_the_guest_by_charge_Å": {"+1": [["Te", -1.62, -1.61, 1.59], ["Te", 1.63, 1.59, 1.6], ["Te", -1.63, 1.6, -1.6], ["Te", 1.61, -1.61, -1.6], ["Mg", 3.25, 0.02, -3.24], ["Mg", -3.25, -0.04, -3.24], ["Mg", -3.26, 3.24, 0.02], ["Mg", 3.25, -3.26, 0.03], ["Mg", 3.26, 3.24, -0.03], ["Mg", -3.26, 0.01, 3.25], ["Mg", 3.26, -0.03, 3.25], ["Cd", -0.04, 3.25, 3.26], ["Mg", -3.26, -3.26, -0.03], ["Cd", 0.06, 3.26, -3.26], ["Cd", 0.03, -3.29, 3.26], ["Cd", -0.06, -3.28, -3.26]], "0": [["Te", 1.67, 1.65, 1.65], ["Te", -1.67, 1.65, -1.65], ["Te", -1.67, -1.65, 1.65], ["Te", 1.67, -1.65, -1.65], ["Mg", 3.24, -3.24, 0.0], ["Mg", -3.24, -0.01, -3.24], ["Mg", -3.24, 3.24, 0.0], ["Mg", 3.25, 0.0, -3.24], ["Mg", -3.24, -3.25, 0.0], ["Mg", 3.25, 3.24, 0.0], ["Mg", -3.24, -0.01, 3.25], ["Mg", 3.25, 0.0, 3.25], ["Cd", 0.0, 3.25, 3.26], ["Cd", 0.01, 3.26, -3.26], ["Cd", 0.01, -3.26, 3.26], ["Cd", 0.01, -3.27, -3.26]]}}}, "notes": {"on all the methods": ["Charges from +1 to −1 were calculated, in a supercell of 48 atoms whose images lie 11.2 Å apart. There, at one mean-value k-point, away from Γ, VASP relaxed 18 defect structures with PBEsol, and then, with r²SCAN+rVV10, the best at each charge that the defect held. A relaxation stops, often at its first step in the second functional, once it is predicted to gain under 4 meV more in the first or 8 meV in the second (16 after its first step), and that gain is counted. One that runs out of steps may have up to 50 meV left. The size correction (after Kumagai and Oba) uses a static permittivity of 7.9. Of the structures in PBEsol, 8 began from random distortions, at charges of +1 and 0. Where PBEsol left other forms near the best there, the lowest few were relaxed in r²SCAN+rVV10 too. That stage found no clearly lower state that is counted.", "Only the nearest neighbours are listed, so longer bonds may be left out.", "Every value leaves out spin–orbit coupling, which in r²SCAN+rVV10 narrows the host's gap by 0.26 eV (11%).", "The host was relaxed with its symmetry kept. On a coarser k-mesh that both codes took, VASP's gap with the supercell's PAW files differs from our DFT code's in HSE06 by −0.081 eV (−3.0%), and in DD-RSH-CAM by −0.085 eV (−2.5%). The conduction-band bottom is set by our DFT code's gap, so depths below it from VASP's cells would change by as much against VASP's own.", "DD-RSH-CAM's share of exact exchange comes from the electronic permittivity in r²SCAN, and wasn't made self-consistent. Fitted to the screening in the random-phase approximation on r²SCAN's bands, its inverse range is 1.11 Å⁻¹.", "The search can still miss a lower structure. In 91 settled defects of a random sample, twelve further random starting structures at each charge that they held lowered the least energy at some Fermi level by over 0.1 eV in 11, in r²SCAN's first supercell. The median of those falls was 0.4 eV (17% of the gap), and the largest 1.9 eV. Counting unstable charges too, 27 of 424 states fell by over 0.1 eV. This record's values include no such further random structures.", "To scale any error here, 0.1 eV is 3.6% of this crystal's gap in HSE06. The tests and other runs of ours that the methods' notes cite mostly used earlier builds of the programs."], "on r²SCAN+rVV10": ["Aligned by the mean electrostatic potential, HSE06's valence-band top lies 0.29 eV below r²SCAN+rVV10's, and its conduction-band bottom 0.06 eV above r²SCAN+rVV10's, whose gap is 2.40 eV with the supercell's settings. Unless it is said below, a deep level stays put while those edges move, so its depth changes by that edge's shift.", "With r²SCAN+rVV10, VASP also relaxed the states that are stable or nearly so in a larger supercell, of 96 atoms whose images lie 15.8 Å apart, and corrected them likewise. That changed their energies by −0.02 eV at +1 and −0.02 eV at 0 with the electron trapped. The results include those changes, while the structures and the relaxation that follows a capture are the first cell's. Any other charge takes the change of the nearest one that was repeated without a trapped carrier. Counting from the valence-band top, the first cell alone gave (+1/0) at 1.94 eV.", "At the level (+1/0) the electron is localised on a single Sc (one with 4 Te neighbours). Its energy is taken from the orbital that it fills, in the distorted cell with that orbital empty, since r²SCAN would spread it out, and moves with the conduction-band bottom from r²SCAN to HSE06. It isn't known whether the defect can turn negative, since no starting structure put a second electron into the first one's distortion.", "At a charge of +1, it has 4 Te at 2.78 Å, where Mg had 4 Te at 2.79 Å. At a charge of 0 the defect has the localised electron. 90% of its orbital is on one Sc. The Sc's 4 bonds to Te, of 2.78 Å, lengthen by 0.09 Å.", "These energies put the crystal 1 meV per atom above its competing phases of other formulas, which is within the functional's error, so it is taken as level with them, which narrows the chemical potentials' range or fixes them.", "At a charge of 0 the defect can capture a hole from the valence-band top, which frees 1.94 eV. The atoms then move, by 2.5 amu^½ Å in mass-weighted distance, and give 0.24 eV to phonons, so the emission peaks at 1.69 eV. Of that relaxation, 0.09 eV is the correction for the cell's size, mostly for the ions' polarisation beyond it. The motion and its forces are only those within the cell. By the forces that set off that motion, the phonons' mean energy is 22 meV, and so the Huang–Rhys factor is 11. That makes the band 0.17 eV wide at half its height in the cold, and 0.27 eV at 300 K. The two states' parabolas cross 2.9 eV up, which is the classical barrier to capture without light. Any error in HSE06's gap passes into these energies. Stiff modes rule the phonons' mean energy, so the Huang–Rhys factor is a lower bound. In our tests of an earlier version of this method in GaN, emission peaks were 0.15 to 0.9 eV too low, or 4 to 26% of its gap.", "Where Sc has a partly filled d or f shell, its levels are less sure, since r²SCAN misplaces such a shell.", "With the Fermi level less than 0.66 eV above the valence-band top its energy is below zero, so it would form until it had pushed the Fermi level back.", "HSE06 often makes so wide a gap too narrow, by a few tenths of an eV or, in the widest, by over 2 eV, so levels may lie further from one edge or both than is given, and one just inside the true gap may be missed. The edges' error also passes into the formation energies of charged states, and of those with a shallow or localised carrier.", "The chemical potentials rest on energies at 0 K in r²SCAN+rVV10, by our DFT code, of the elements, the host and any competing phases, each relaxed within its symmetry and searched for lower magnetic states in small cells. Those phases were picked from lists of known and predicted crystals by earlier calculations and learned potentials' estimates, so one may have been missed. Unmeasured cells that seem to be only the host with a little of the guest weren't counted."], "on HSE06": ["Our DFT code then relaxed the perfect cell and four of the defect's structures in HSE06, on the same lattice but without dispersion forces. The perfect cell's atoms hardly moved. The valence-band top and the gap of 2.75 eV are HSE06's by our DFT code for the crystal's own cell, whose atoms were relaxed likewise, but on a k-mesh and with its symmetry kept. That hardly changed the gap.", "At each structure's end our DFT code searched for a lower electronic state, with the net spin free. The atoms were held in that search, so it can miss a state that is lower only once they have moved. For the states that count it found none more than 0.03 eV lower.", "With r²SCAN+rVV10, VASP also relaxed the states that are stable or nearly so in a larger supercell, of 96 atoms whose images lie 15.8 Å apart, and corrected them likewise. That changed their energies by −0.02 eV at +1 and −0.02 eV at 0. HSE06 wasn't run in that cell, and its energies at those charges are given the same changes. Any other charge takes the change of the nearest one that was repeated without a trapped carrier. Where its own electron is spread and not trapped, that state takes the change of the one without it.", "As the Fermi level rises through the gap, the defect's charge goes from +1 to 0. (+1/0) lies 2.15 eV above the valence-band top and 0.61 eV below the conduction-band bottom. No negative state was found to be stable in the gap (but no starting structure put a second electron into the first one's distortion).", "Counting from the valence-band top, the study from r²SCAN+rVV10's energies, in the same gap, has (+1/0) at 1.94 eV. That study's energy at a charge of 0 isn't plain r²SCAN's, whose self-interaction tends to spread a carrier. The trapped electron's energy is taken from its orbital, as calculated in the same structure without that carrier.", "At a charge of +1, it has 4 Te at 2.80 Å, where Mg had 4 Te at 2.79 Å. At a charge of 0, with one unpaired electron and 79% of the atoms' spin on one Sc, it has 4 Te at 2.87 Å, where Mg had 4 Te at 2.79 Å.", "The defect's own relaxation in HSE06 gained 0.00 eV at +1, 0.00 eV at 0 and 0.00 eV at −1. With self-interaction taken out, the study in r²SCAN traps an electron 0.82 eV from the conduction-band bottom, at a charge of 0. Methods can differ by half an eV or more on such a carrier, even on one structure.", "At a charge of 0 the defect can capture a hole from the valence-band top, which frees 2.15 eV. The atoms then move, by 2.2 amu^½ Å in mass-weighted distance, and give 0.26 eV to phonons, so the emission peaks at 1.89 eV. Of that relaxation, 0.10 eV is the correction for the cell's size, mostly for the ions' polarisation beyond it. The motion and its forces are only those within the cell. By the forces that set off that motion, the phonons' mean energy is 23 meV, and so the Huang–Rhys factor is 11. That makes the band 0.18 eV wide at half its height in the cold, and 0.28 eV at 300 K. The two states' parabolas cross 3.5 eV up, which is the classical barrier to capture without light. Any error in HSE06's gap passes into these energies. Stiff modes rule the phonons' mean energy, so the Huang–Rhys factor is a lower bound. This hybrid's light, as it's calculated here, wasn't checked against measurement.", "Where Sc has a partly filled d or f shell, its levels are less sure, since its starting structures and spins come from semilocal functionals, and a hybrid too can misplace such a shell.", "HSE06 often makes so wide a gap too narrow, by a few tenths of an eV or, in the widest, by over 2 eV, so levels may lie further from one edge or both than is given, and one just inside the true gap may be missed."], "on DD-RSH-CAM": ["Our DFT code then relaxed the perfect cell and four of the defect's structures in DD-RSH-CAM, on the same lattice but without dispersion forces. The perfect cell's atoms moved by up to 0.01 Å, which gained 0.00 eV, and the defect's structures were given the same moves beforehand. The valence-band top and the gap of 3.36 eV are DD-RSH-CAM's by our DFT code for the crystal's own cell, whose atoms were relaxed likewise, but on a k-mesh and with its symmetry kept. That narrowed the gap by 0.01 eV. DD-RSH-CAM's share of exact exchange falls from 100% at short range to 18% at long range, which is the inverse of the crystal's electronic permittivity, and is half way between at 0.4 Å.", "At each structure's end our DFT code searched for a lower electronic state, with the net spin free. The atoms were held in that search, so it can miss a state that is lower only once they have moved. For the states that count it found none more than 0.03 eV lower.", "With r²SCAN+rVV10, VASP also relaxed the states that are stable or nearly so in a larger supercell, of 96 atoms whose images lie 15.8 Å apart, and corrected them likewise. That changed their energies by −0.02 eV at +1 and −0.02 eV at 0. DD-RSH-CAM wasn't run in that cell, and its energies at those charges are given the same changes. Any other charge takes the change of the nearest one that was repeated without a trapped carrier. Where its own electron is spread and not trapped, that state takes the change of the one without it.", "As the Fermi level rises through the gap, the defect's charge goes from +1 to 0. (+1/0) lies 2.44 eV above the valence-band top and 0.92 eV below the conduction-band bottom. No negative state was found to be stable in the gap (but no starting structure put a second electron into the first one's distortion).", "Counting from the valence-band top, the study from r²SCAN+rVV10's energies, in HSE06's gap of 2.8 eV, has (+1/0) at 1.94 eV. That puts (+1/0) 0.82 eV below HSE06's conduction-band bottom. That study's energy at a charge of 0 isn't plain r²SCAN's, whose self-interaction tends to spread a carrier. The trapped electron's energy is taken from its orbital, as calculated in the same structure without that carrier.", "At a charge of +1, it has 4 Te at 2.81 Å, where Mg had 4 Te at 2.78 Å. At a charge of 0, with one unpaired electron and 83% of the atoms' spin on one Sc, it has 4 Te at 2.90 Å, where Mg had 4 Te at 2.78 Å.", "The defect's own relaxation in DD-RSH-CAM gained 0.01 eV at +1, 0.01 eV at 0 and 0.01 eV at −1. With self-interaction taken out, the study in r²SCAN traps an electron 0.82 eV from the conduction-band bottom, at a charge of 0. Methods can differ by half an eV or more on such a carrier, even on one structure.", "At a charge of 0 the defect can capture a hole from the valence-band top, which frees 2.44 eV. The atoms then move, by 2.6 amu^½ Å in mass-weighted distance, and give 0.32 eV to phonons, so the emission peaks at 2.12 eV. Of that relaxation, 0.10 eV is the correction for the cell's size, mostly for the ions' polarisation beyond it. The motion and its forces are only those within the cell. By the forces that set off that motion, the phonons' mean energy is 22 meV, and so the Huang–Rhys factor is 15. That makes the band 0.20 eV wide at half its height in the cold, and 0.31 eV at 300 K. The two states' parabolas cross 3.5 eV up, which is the classical barrier to capture without light. Any error in DD-RSH-CAM's gap passes into these energies. Stiff modes rule the phonons' mean energy, so the Huang–Rhys factor is a lower bound. This hybrid's light, as it's calculated here, wasn't checked against measurement.", "Where Sc has a partly filled d or f shell, its levels are less sure, since its starting structures and spins come from semilocal functionals, and a hybrid too can misplace such a shell."]}, "run_times": ["HSE06 single point, with a search for lower states, in our DFT code, 2 runs (48 atoms): 160 to 189 s each on 8 vCPUs (AMD EPYC, Intel Xeon).", "HSE06 relaxation, with a search for lower states, in our DFT code, 5 runs (48 atoms): 78 to 866 s each on 8 vCPUs (AMD EPYC, Intel Xeon).", "HSE06 band edges of the host in our DFT code (8 atoms): 6 s on 16 vCPUs (AMD EPYC).", "HSE06 relaxation of the host's own cell in our DFT code (8 atoms): 12 s on 8 vCPUs (Intel Xeon).", "HSE06 band edges of the host in our DFT code (8 atoms): 13 s on 8 vCPUs (Intel Xeon).", "DD-RSH-CAM single point, with a search for lower states, in our DFT code, 2 runs (48 atoms): 216 to 230 s each on 8 vCPUs (AMD EPYC, Intel Xeon).", "DD-RSH-CAM relaxation, with a search for lower states, in our DFT code, 5 runs (48 atoms): 153 to 3,537 s each on 8 vCPUs (AMD EPYC, Intel Xeon).", "DD-RSH-CAM band edges of the host in our DFT code (8 atoms): 9 s on 16 vCPUs (AMD EPYC).", "DD-RSH-CAM relaxation of the host's own cell in our DFT code (8 atoms): 51 s on 8 vCPUs (Intel Xeon).", "DD-RSH-CAM band edges of the host in our DFT code (8 atoms): 52 s on 8 vCPUs (Intel Xeon).", "HSE06 single point of a reference in our DFT code, 2 runs (2 atoms): 17 to 18 s each on 8 vCPUs (AMD EPYC).", "r²SCAN+rVV10 single point, with a search for lower states, in our DFT code, 3 runs (48 atoms): 48 to 126 s each on 8 vCPUs (AMD EPYC, Intel Xeon).", "r²SCAN+rVV10 single point of a reference in our DFT code, 2 runs (2 atoms): 4 to 8 s each on 8 vCPUs (AMD EPYC)."]}